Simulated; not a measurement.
{"formula": "Zr2Fe", "space_group": "C2/m", "property": "magnetic ordering temperature, exchange couplings and magnons", "method": {"name": "r²SCAN linear response, with a classical Monte Carlo", "program": "The DFT code and UppASD 6.0.2"}, "notes": ["The spins are turned slightly, with all the electrons free to relax, and the energy is mapped on E = −Σ J e·e over pairs of unit vectors, so a positive J favours parallel spins.", "The model leaves out anisotropy, which can hold a collinear order against a small gain.", "The Curie–Weiss temperature is much rougher than an ordering temperature, and can have the wrong sign where couplings compete.", "A coupling's neighbours are the number of such pairs that an atom of its first site has, on average.", "An element's sites are numbered as they come in the structure.", "The remaining notes are on the crystal's structure and ground state.", "r²SCAN puts the magnetic metals Cr, Fe and Co too low in energy beside many of their compounds, so one that has been made can seem unstable, most of all where that element is among its competing phases.", "r²SCAN can give a metal moments that are too large, or that the real one lacks, and can choose the wrong order."], "caution": "Some of these results are doubtful; see the notes after them.", "values": {"neel_temperature_K": null, "mean_field_temperature_K": null, "curie_weiss_temperature_K": 409, "model_keeps_the_order": false, "magnon_bandwidth_meV": null, "mean_spins_with_what_they_induce_μB": {"Fe": 0.99}, "chief_couplings": [{"pair": "Fe–Fe", "distance_Å": 2.66, "neighbours": 1, "spins": "parallel", "J_meV": 28.9}, {"pair": "Fe–Fe", "distance_Å": 3.35, "neighbours": 2, "spins": "parallel", "J_meV": 33.4}, {"pair": "Fe–Fe", "distance_Å": 4.28, "neighbours": 2, "spins": "parallel", "J_meV": -8.6}, {"pair": "Fe–Fe", "distance_Å": 4.35, "neighbours": 2, "spins": "opposed", "J_meV": -12.1}, {"pair": "Fe–Fe", "distance_Å": 4.89, "neighbours": 2, "spins": "opposed", "J_meV": -4.9}, {"pair": "Fe–Fe", "distance_Å": 6.7, "neighbours": 2, "spins": "parallel", "J_meV": 7.2}, {"pair": "Fe–Fe", "distance_Å": 6.7, "neighbours": 1, "spins": "parallel", "J_meV": -0.8}, {"pair": "Fe–Fe", "distance_Å": 7.01, "neighbours": 1, "spins": "parallel", "J_meV": 17.1}]}, "structure": {"cell": {"a": 11.099, "b": 3.349, "c": 7.511, "beta": 124.33}, "sites": [["Zr", "4i", 0.0867, 0, 0.3737], ["Zr", "4i", 0.3384, 0, 0.929], ["Fe", "4i", 0.3646, 0, 0.3234]], "relaxed_in": "r²SCAN", "starting_structure": "a calculated one from the Alexandria database"}, "ground_state": {"method": "r²SCAN", "program": "dft", "energy_above_hull_meV_per_atom": 119, "magnetic_order": "antiferromagnetic"}, "notes_on_the_results": {"notes": ["In this calculation it is a metal. The moments on Zr1 (0.21 μB) and Zr2 (0.35 μB) count as induced, and not as spins. Induced moments are by Hirshfeld's partitioning.", "All of one atom's couplings add up to: Fe +137 meV. In such a sum each counts as positive where it favours this order. The model fades them out between 12 and 24 Å, and each sum is of the faded ones, though the chief couplings are given whole. In the model, parallel spins lie 16 meV per spin above this order, with the structure held.", "Cooled in UppASD, the model ends in a spiral or canted state, 0.86 meV per spin below this order. That gain is 1.2% of the cooled state's energy. In that state the Fe–Fe pairs at 2.66 Å that are parallel in this order have a mean cosine of +0.72, and the Fe–Fe pairs at 4.28 Å that are parallel in this order have a mean cosine of +0.72.", "In a classical Monte Carlo (UppASD) the cooled state orders at 336 K, against 536 K in mean field. Since that state isn't the collinear order that was calculated, neither of its temperatures is given as a value. Moments this small change their size as they turn, which the model leaves out, so the temperatures may be wrong by a factor of two or more.", "The response is on a k-mesh of 378 points, with a smearing of 0.1 eV.", "A metal's distant couplings converge slowly. In our test on 142 metals of up to 16 atoms, by the force theorem, a k-mesh 1.5 times as fine, with the couplings faded out by 36 Å, changed the mean-field temperature by a median 1%. It changed those stiffnesses and magnon speeds that we would give as values by a median 3%, and one in ten by over 14%, and it reversed the order's stability against small turns in 9 of the metals.", "The remaining notes are on the crystal's structure and ground state.", "Another structure of this formula, a measured one (COD 1523794) in space group I4/mcm, lies 7 meV per atom below the crystal."]}, "run_times": {"this_property": ["r²SCAN single point (12 atoms, 72 k-points, spin-polarised, light settings): 16 s on 4 vCPUs (Intel Xeon).", "r²SCAN single point with exchange couplings (12 atoms, 378 k-points, spin-polarised): 11 min on 16 vCPUs (Intel Xeon).", "UppASD, classical Heisenberg Monte Carlo temperature scan with the model's ground state (4 spins and 2,018 couplings per cell, supercells of some thousands of spins): 21 min on 2 vCPUs (Intel Xeon).", "Together these used 3.5 vCPU-hours."]}}